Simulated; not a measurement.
{"material": "amorphous HfO₂", "defect": "F in place of O", "method": "These results are calculated by density functional theory, in the hybrid HSE06 unless a key names another functional. The film is modelled by 6 periodic cells, with no surface, which were chosen from 12 for a low energy and a wide gap. First the learned potential PET-MAD-S 1.6 quenched them from the melt at about 70 K/ps, with springs to keep hot anions from pairing. r²SCAN then aged each by keeping whichever of over 100 local disturbances lowered it, and r²SCAN+rVV10 relaxed it to zero stress. Plain r²SCAN then relaxed its atoms once more. Each site is a random O atom of a cell. The film only relaxes about the defect, and isn't melted or annealed with it, so an impurity that was there during growth may be bonded otherwise. Our plane-wave PAW DFT code relaxed each charge at fixed volume and spin, first in r²SCAN (500 eV) from distorted starts and from the neighbouring charges' structures, and then in HSE06 (450 eV) from the best of those, at Γ. Spin–orbit coupling and zero-point motion are left out. Charged cells have Kumagai and Oba's correction, and vertical levels that of Gake et al., both in our own code, with the film's dielectric constants from perturbation theory in r²SCAN, at Γ in one to three of its cells.", "known_error": "In our tests, mostly on vacancies, H and main-group guests in oxides and nitrides, a site's thermodynamic level in HSE06 moved by 0.05 eV in VASP at the same structures (root mean square), by 0.2 in a cell four times as large, and by 0.2 with 60% more starts, which moved a mean of six sites by 0.1. Most hardly moved, and a few by 1 eV or more. Those starts moved HSE06's vertical levels by 0.4 eV, and formation energies in both HSE06 and r²SCAN by 0.2, apart from two sites in Si₃N₄. Where we compared them, HSE06's gaps of such cells lay from about 1.5 eV under measured ones (SiO₂ and AlN) to about 1 over (Nb₂O₅), so whether a level near an edge is in a real film's gap isn't settled.", "check_against_measurements": "In HSE06, eleven vertical levels in amorphous oxides were 0.9 eV from measured absorption, photoemission and detrapping energies (root mean square), which misses our bar of 0.6, though an absorption also has the attraction that these leave out. The error in a change was 1.2 eV, against 2.1 for predicting none. HSE06's thermodynamic levels in two silicate glasses failed against redox potentials in melts: under 80% of pairs were in order, and changes were worse than predicting none. A melt compensates each charge and these cells don't, and the errors follow the defect's charge, by about 1 eV for each unit.", "definitions": "A level is the Fermi level at which two relaxed charges are equal in energy, whatever barrier lies between them. A vertical level keeps the atoms of its first charge, and has no attraction between electron and hole. Each method's edges are its own highest filled and lowest empty levels of the same cell with nothing added. They can be tail states, and they and the film's own traps can lie on the miscoordinated atoms that a fast quench leaves. U is the level at which a charge gains an electron less that at which it loses one. It is given only at sites where every carrier is on or beside the defect, so its mean needn't be the difference of the mean levels. A carrier counts as spread if under about half of it lies in a sphere of 15 atoms' volume. So small a cell can't hold a shallow, hydrogen-like state. A state with no unpaired electron is spin-restricted. Each method has its own state of each charge, which is the lowest that it found, except that one with a spread carrier has to be 0.7 eV lower to count, and one with a carrier trapped elsewhere 0.5 eV. Charges that weren't tried can be lower, as the film itself can trap further carriers. A bond is any contact within 0.45 Å of the covalent radii's sum that no third atom bridges at over 80°. Formation energies have the Fermi level at the method's own valence edge, and exchange atoms with F₂ molecules and O₂ molecules. They leave out what the glass itself gained, where undoing the defect shows a gain. An atom's spin or share is that in its Voronoi cell.", "charges_tried": ["+1", "0", "−1"], "site": "1 of 6", "place_angstrom": [6.57, 1.85, 3.04], "bonds_of_the_O_that_was_there_in_r2scan": "Hf at 2.03, Hf at 2.07, Hf at 2.12 Å", "the_host_cells_atoms_by_number_of_bonds_in_r2scan": {"Hf": {"6": 14, "7": 14, "8": 8}, "O": {"2": 1, "3": 41, "4": 29, "5": 1}}, "structure_before_relaxing_made_from_the_r2scan_host": {"lattice_angstrom": [[10.566, 0.143, -0.157], [0.142, 10.863, -0.103], [-0.16, -0.101, 11.085]], "positions_angstrom": {"Hf1": [2.83, 9.88, 4.2], "Hf2": [1.1, 7.46, 5.82], "Hf3": [1.39, 3.92, 6.67], "Hf4": [3.85, 0.9, 6.82], "Hf5": [7.63, 8.93, 0.02], "Hf6": [0.51, 0.97, 2.54], "Hf7": [5.43, 5.91, 0.82], "Hf8": [6.88, 2.79, 9.57], "Hf9": [0.2, 3.37, 9.79], "Hf10": [7.76, 5.95, 9.0], "Hf11": [4.7, 8.28, 9.58], "Hf12": [6.27, 1.46, 5.02], "Hf13": [2.4, 4.17, 1.29], "Hf14": [4.3, 10.54, 1.34], "Hf15": [9.91, 8.02, 3.05], "Hf16": [9.15, 10.54, 5.29], "Hf17": [3.37, 2.3, 9.87], "Hf18": [4.66, 7.24, 6.59], "Hf19": [7.89, 0.35, 2.36], "Hf20": [9.37, 0.56, 10.02], "Hf21": [6.86, 10.21, 8.13], "Hf22": [10.09, 8.23, 8.78], "Hf23": [8.76, 3.55, 6.16], "Hf24": [6.33, 8.5, 3.11], "Hf25": [0.06, 4.59, 3.46], "Hf26": [2.98, 2.38, 4.25], "Hf27": [1.3, 10.69, 7.79], "Hf28": [5.25, 2.62, 1.64], "Hf29": [8.43, 3.65, 1.19], "Hf30": [0.07, 6.25, 0.44], "Hf31": [7.87, 7.48, 5.91], "Hf32": [2.57, 5.91, 9.0], "Hf33": [5.49, 4.24, 6.86], "Hf34": [1.37, 9.25, 11.39], "Hf35": [6.95, 5.21, 3.91], "Hf36": [3.57, 5.76, 3.68], "O37": [3.37, 9.23, 10.92], "O38": [9.57, 8.49, 5.09], "O39": [4.22, 0.54, 4.81], "O40": [8.63, 4.25, 3.15], "O41": [2.27, 2.12, 6.36], "O42": [9.65, 5.28, 9.69], "O43": [1.65, 5.54, 2.61], "O44": [7.63, 1.1, 8.89], "O45": [7.4, 4.0, 7.93], "O46": [3.64, 5.94, 1.58], "O47": [0.39, 12.24, 8.94], "O48": [6.81, 3.52, 5.24], "O49": [5.11, 5.43, 5.17], "O50": [10.19, 3.73, 7.6], "O51": [8.99, 2.66, 10.37], "O52": [10.46, 3.65, 5.08], "O53": [4.62, 2.68, 5.79], "O54": [3.1, 7.26, 5.18], "O55": [4.35, 1.15, 11.2], "O56": [5.33, 8.9, 7.7], "O57": [0.48, 11.11, 0.58], "O58": [2.15, -0.59, 2.12], "O59": [1.9, 2.61, -0.04], "O60": [2.14, 3.74, 8.69], "O61": [1.23, 8.68, 4.12], "O62": [7.28, 10.46, 4.15], "O63": [7.04, 4.73, 10.56], "O64": [3.84, 1.41, 2.5], "O65": [6.16, 7.8, 1.01], "O66": [2.97, 0.69, 8.67], "O67": [1.38, 2.88, 2.81], "O68": [6.01, 9.84, 10.01], "O69": [10.43, 4.32, 0.96], "O70": [8.49, 10.78, 0.35], "O71": [8.93, 7.05, 7.67], "O72": [0.64, 8.7, 7.35], "O73": [0.51, 8.13, 1.46], "O74": [8.61, 9.6, 9.19], "O75": [5.5, 6.5, 3.01], "O76": [8.98, 7.48, 10.52], "O77": [10.68, 6.4, 4.44], "O78": [4.28, 3.85, 0.23], "O79": [2.4, 4.37, 4.91], "O80": [1.57, 5.08, 10.73], "O81": [3.95, 5.31, 7.51], "O82": [3.97, 3.81, 2.96], "O83": [7.83, 7.12, 3.82], "O84": [8.25, 5.44, 5.61], "O85": [5.99, 8.08, 5.23], "O86": [9.84, 10.76, 3.3], "O87": [0.06, 11.17, 6.43], "O88": [6.11, -0.6, 1.78], "O89": [9.62, 6.34, 2.04], "O90": [6.39, 6.3, 7.3], "O91": [4.21, 6.37, 10.19], "O92": [3.28, 7.69, 8.19], "O93": [6.61, 7.43, 9.67], "O94": [6.91, 2.36, 0.45], "O95": [5.85, 0.65, 6.95], "O96": [9.22, 1.97, 2.02], "O97": [1.09, 7.4, 10.07], "O98": [8.2, 1.56, 5.74], "O99": [6.47, 4.42, 1.95], "O100": [8.0, 9.49, 6.66], "O101": [0.52, 9.84, 9.56], "O102": [8.29, 8.94, 2.13], "O103": [1.32, 5.94, 7.26], "O104": [1.69, 0.76, 4.18], "O105": [2.78, 10.13, 6.31], "O106": [4.37, 9.18, 3.05], "O107": [5.03, 2.86, 8.65], "F108": [6.57, 1.85, 3.04]}}, "gap_in_hse06_ev": 5.63, "gap_in_r2scan_ev": 4.49, "levels": [{"charges": "+1/0", "above_valence_edge_in_hse06_ev": 4.86, "below_conduction_edge_in_hse06_ev": 0.77, "above_valence_edge_in_r2scan_ev": 4.0, "notes_on_hse06": ["Here a carrier lies mainly on the film's atoms beyond the defect's first neighbours at charge 0, in a trap that the film has anyway or that the defect made."]}, {"charges": "0/−1", "above_valence_edge_in_hse06_ev": 4.88, "below_conduction_edge_in_hse06_ev": 0.75, "above_valence_edge_in_r2scan_ev": 4.05, "notes_on_hse06": ["Here a carrier lies mainly on the film's atoms beyond the defect's first neighbours at charge 0, in a trap that the film has anyway or that the defect made."]}], "states_in_hse06": [{"charge": "+1", "unpaired_electrons": 0, "lowest_of_the_charges_tried_at_fermi_levels": "below 4.86 eV", "formation_energy_in_hse06_ev": -3.3, "formation_energy_in_r2scan_ev": -2.5, "correction_included_in_hse06_ev": 0.09, "bonds_of_the_added_F": "Hf at 2.17, Hf at 2.20, Hf at 2.24 Å", "unpaired_electrons_tried_in_either_method": [0], "starts": {"HSE06": 1, "r²SCAN": 7}, "largest_force_ev_per_angstrom": 0.022}, {"charge": "0", "unpaired_electrons": 1, "carriers": "some trapped elsewhere in the film", "lowest_of_the_charges_tried_at_fermi_levels": "above 4.86 eV and below 4.88 eV", "formation_energy_in_hse06_ev": 1.56, "formation_energy_in_r2scan_ev": 1.5, "bonds_of_the_added_F": "Hf at 2.16, Hf at 2.18, Hf at 2.21 Å", "atoms_with_most_spin": [{"atom": "Hf26", "spin": 0.23, "from_the_added_atom_angstrom": 3.9, "bonds": "O at 2.12, O at 2.15, O at 2.19, O at 2.19, O at 2.25, O at 2.26, O at 2.33, O at 2.35 Å"}, {"atom": "Hf12", "spin": 0.23, "from_the_added_atom_angstrom": 2.2, "bonds": "O at 2.09, O at 2.11, O at 2.13, O at 2.17, F at 2.18, O at 2.20, O at 2.21 Å"}], "unpaired_electrons_tried_in_either_method": [1], "starts": {"HSE06": 3, "r²SCAN": 12}, "largest_force_ev_per_angstrom": 0.016, "relaxed_positions_of_atoms_that_moved_over_0.15_angstrom": {"Hf19": [8.01, 0.25, 2.32], "Hf26": [3.14, 2.38, 4.26], "O53": [4.58, 2.67, 5.96], "F108": [6.74, 1.86, 2.99]}}, {"charge": "−1", "unpaired_electrons": 0, "carriers": "on or beside the defect", "lowest_of_the_charges_tried_at_fermi_levels": "above 4.88 eV", "formation_energy_in_hse06_ev": 6.45, "formation_energy_in_r2scan_ev": 5.56, "correction_included_in_hse06_ev": 0.07, "bonds_of_the_added_F": "Hf at 2.11, Hf at 2.17, Hf at 2.21 Å", "other_minima": [{"uncorrected_energy_over_this_in_hse06_ev": 0.33, "unpaired_electrons": 2, "carriers": "some trapped elsewhere in the film"}], "unpaired_electrons_tried_in_either_method": [0, 2], "starts": {"HSE06": 2, "r²SCAN": 15}, "largest_force_ev_per_angstrom": 0.023, "relaxed_positions_of_atoms_that_moved_over_0.15_angstrom": {"Hf19": [8.04, 0.23, 2.31], "Hf26": [3.21, 2.4, 4.24], "O53": [4.57, 2.68, 6.0], "O82": [3.83, 3.9, 2.85], "F108": [6.87, 1.85, 2.98]}}]}